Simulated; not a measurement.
{"material": "amorphous GaYO₃ on 4H-SiC", "family": "amorphous insulators on GaN and silicon carbide", "design": {"channel": "4H-SiC", "host": "Y", "guest": "Ga", "share": 0.5, "nitrogen": 0}, "what": "one cell of amorphous GaYO₃", "formula": "Ga22Y22O66", "method": "Quenched from the melt with the learned potential PET-MAD, which also gave the vibrations, and relaxed with its cell in r²SCAN (our DFT code). The gap with vibrations is from one snapshot, so its difference from the gap at rest is noisy. A gap is at Γ. It passes over one filled level for every 20 anions, and up to as many empty ones that are spread over fewer than ten atoms. The optical permittivity is from r²SCAN in VASP.", "check_against_measurements": {"summary": "Barriers for holes were compared with 18 photoemission values from three groups, mostly of simple oxides on GaN. A change of insulator within one group's values was 0.63 eV off, against 1.03 eV for predicting no change, but among the metal oxides alone it was hardly better than predicting no change. Barriers for electrons failed the same check (1.6 eV off, no better than no change), and oxynitrides, the interface's own dipole and the other properties are unchecked.", "properties": {"barrier for holes": {"bar": "missed, with an error in a change of 0.63 eV, where 0.5 was allowed and predicting no change gives 1.03", "least_change_taken_as_resolved": "0.65 eV"}}, "failed": {"barrier for electrons": "an error in a change of 1.63 eV, against a bar of 0.50 and 1.60 for predicting no change"}}, "known_limit": "Against 12 measured cases on GaN and SiC, ten of this method's conduction edges were within about 0.8 eV, as often high as low. MgO's was about 3 eV too low, and that of an oxide of Al and Ti 1.5 eV too high. So a change in the barrier for electrons between insulators was no better than predicting none.", "caveats": ["By our own rule, a cell is partly crystallised if its cations' strongest Bragg peak is over half a perfect crystal's. Glassy ones have 0.15 to 0.4 of it, and some lie between.", "The hybrid's gaps of these glasses can miss those of real films by about 2 eV either way. Silica's is 9.9 eV against a measured 8.9 (Afanas'ev and Stesmans, 2000), and MgO's barriers on GaN are 2.3 eV for holes and 0.1 for electrons, against a measured 1.2 and 2.8 (Supardan and colleagues, 2019)."], "quench_ps": 14.4, "partly_crystallised": false, "density_g_cm3": 5.194, "optical_permittivity_zz": 3.611, "gap_ev": {"r2scan": 3.546, "hse06": 4.603, "dielectric_dependent_pbe0": 5.592, "dielectric_dependent_pbe0_with_vibrations": 5.214}, "cations": {"Ga": {"anions_around": 4.545, "median_bond_angstrom": 1.891}, "Y": {"anions_around": 6.818, "median_bond_angstrom": 2.343}}, "largest_force_left_ev_angstrom": 0.035, "structure_from_learned_potential": {"lattice_angstrom": [[11.391, 0.0, 0.0], [0.0, 11.391, 0.0], [0.0, 0.0, 11.391]], "sites_fractional": [["Ga", 0.9026, 0.5118, 0.5171], ["O", 0.3951, 0.3019, 0.7176], ["O", 0.5516, 0.6541, 0.5878], ["Y", 0.2592, 0.7714, 0.6339], ["O", 0.5302, 0.1729, 0.8545], ["Y", 0.9192, 0.3339, 0.7711], ["O", 0.1301, 0.9057, 0.5423], ["O", 0.1019, 0.1391, 0.0513], ["Y", 0.2508, 0.4095, 0.8265], ["O", 0.1736, 0.1463, 0.4665], ["O", 0.865, 0.1297, 0.4849], ["O", 0.6027, 0.0867, 0.1274], ["O", 0.4219, 0.0728, 0.4152], ["Y", 0.3417, 0.2218, 0.5347], ["O", 0.6183, 0.9053, 0.786], ["Ga", 0.3576, 0.9325, 0.1129], ["Y", 0.6534, 0.2302, 0.0063], ["Y", 0.9593, 0.2833, 0.1064], ["Y", 0.2502, 0.9693, 0.394], ["O", 0.794, 0.3562, 0.0366], ["Y", 0.0123, 0.0562, 0.5955], ["O", 0.1018, 0.4566, 0.7147], ["O", 0.933, 0.3815, 0.2716], ["Y", 0.686, 0.2959, 0.4968], ["O", 0.3141, 0.5909, 0.5949], ["Ga", 0.494, 0.9975, 0.5435], ["O", 0.1403, 0.9554, 0.2439], ["Ga", 0.7366, 0.5187, 0.7012], ["O", 0.6182, 0.887, 0.53], ["Y", 0.751, 0.7926, 0.6829], ["O", 0.9358, 0.7967, 0.286], ["O", 0.411, 0.7636, 0.7835], ["Y", 0.9124, 0.9375, 0.8916], ["Ga", 0.3819, 0.1383, 0.7973], ["Y", 0.0221, 0.6316, 0.7926], ["O", 0.7194, 0.8482, 0.1318], ["Ga", 0.2062, 0.9156, 0.8891], ["Ga", 0.3138, 0.698, 0.2918], ["O", 0.7611, 0.5786, 0.1775], ["O", 0.0447, 0.1964, 0.7196], ["O", 0.268, 0.633, 0.1473], ["O", 0.3914, 0.8538, 0.5063], ["Ga", 0.5548, 0.3293, 0.7781], ["O", 0.0057, 0.1632, 0.2785], ["O", 0.8532, 0.0016, 0.7136], ["Y", 0.459, 0.4898, 0.4957], ["Ga", 0.0301, 0.039, 0.1609], ["O", 0.5772, 0.4002, 0.9269], ["O", 0.8352, 0.6249, 0.6171], ["O", 0.86, 0.8724, 0.5277], ["Ga", 0.842, 0.138, 0.3146], ["Ga", 0.4828, 0.887, 0.8618], ["O", 0.6533, 0.6275, 0.8018], ["Ga", 0.1721, 0.5093, 0.5713], ["O", 0.395, 0.54, 0.8293], ["O", 0.5967, 0.4325, 0.6587], ["Ga", 0.7113, 0.5855, 0.3361], ["O", 0.4831, 0.3024, 0.1305], ["O", 0.2636, 0.3927, 0.4805], ["O", 0.09, 0.6658, 0.6095], ["O", 0.4492, 0.6415, 0.359], ["Y", 0.6897, 0.0841, 0.759], ["Ga", 0.7855, 0.8395, 0.2838], ["O", 0.177, 0.7447, 0.3562], ["O", 0.8557, 0.1036, 0.1461], ["O", 0.4944, 0.2997, 0.4468], ["Y", 0.007, 0.7672, 0.4656], ["O", 0.5304, 0.5863, 0.066], ["Y", 0.0866, 0.7817, 0.1676], ["Ga", 0.5246, 0.7599, 0.4674], ["O", 0.6585, 0.7418, 0.3426], ["O", 0.31, 0.4221, 0.0183], ["O", 0.7274, 0.2715, 0.7894], ["O", 0.3898, 0.0645, 0.6522], ["O", 0.8534, 0.5077, 0.8287], ["Ga", 0.4994, 0.6283, 0.7421], ["O", 0.0885, 0.008, 0.8379], ["Ga", 0.1693, 0.5054, 0.0969], ["Ga", 0.7541, 0.997, 0.4985], ["O", 0.1793, 0.7721, 0.8175], ["Ga", 0.1003, 0.1699, 0.8763], ["O", 0.0481, 0.4689, 0.4715], ["Ga", 0.4678, 0.4402, 0.0451], ["O", 0.9819, 0.9103, 0.0668], ["O", 0.8708, 0.5982, 0.3833], ["O", 0.2338, 0.8537, 0.0365], ["O", 0.8876, 0.7684, 0.8206], ["Y", 0.2772, 0.2333, 0.084], ["O", 0.3533, 0.9904, 0.8751], ["O", 0.7527, 0.9896, 0.3332], ["Y", 0.3142, 0.6751, 0.9468], ["O", 0.7592, 0.0537, 0.9418], ["O", 0.261, 0.212, 0.8851], ["O", 0.3556, 0.0818, 0.1671], ["O", 0.1541, 0.5634, 0.9363], ["Y", 0.5219, 0.1737, 0.2763], ["O", 0.0291, 0.5873, 0.1405], ["O", 0.8301, 0.3946, 0.5991], ["Ga", 0.7344, 0.0044, 0.0963], ["O", 0.6451, 0.4766, 0.4215], ["O", 0.393, 0.8379, 0.2429], ["Ga", 0.9134, 0.5337, 0.2343], ["O", 0.1566, 0.3594, 0.18], ["O", 0.6364, 0.1041, 0.5667], ["O", 0.4706, 0.8435, 0.0193], ["Y", 0.7252, 0.5251, 0.9811], ["O", 0.0381, 0.3171, 0.9254], ["Y", 0.1009, 0.3129, 0.3678], ["Y", 0.5551, 0.745, 0.1649], ["O", 0.7054, 0.2262, 0.3221]]}, "structure_after_r2scan": {"lattice_angstrom": [[11.015, -0.071, 0.014], [-0.071, 11.535, -0.174], [0.014, -0.174, 11.441]], "sites_fractional": [["Ga", 0.9048, 0.5175, 0.5116], ["O", 0.3933, 0.2925, 0.724], ["O", 0.5656, 0.6619, 0.5852], ["Y", 0.2653, 0.7771, 0.6374], ["O", 0.539, 0.1684, 0.856], ["Y", 0.9301, 0.3211, 0.7548], ["O", 0.1364, 0.9111, 0.5443], ["O", 0.0916, 0.1349, 0.0441], ["Y", 0.2345, 0.3939, 0.8238], ["O", 0.1688, 0.1446, 0.4609], ["O", 0.875, 0.1338, 0.4902], ["O", 0.5921, 0.081, 0.1355], ["O", 0.4222, 0.0695, 0.4199], ["Y", 0.3312, 0.2183, 0.5465], ["O", 0.6314, 0.9128, 0.7829], ["Ga", 0.3656, 0.933, 0.1136], ["Y", 0.6367, 0.2243, 0.0186], ["Y", 0.9558, 0.2808, 0.105], ["Y", 0.2501, 0.9653, 0.3874], ["O", 0.7872, 0.3474, 0.0349], ["Y", 0.0348, 0.0714, 0.5999], ["O", 0.094, 0.4628, 0.7063], ["O", 0.9232, 0.3816, 0.2719], ["Y", 0.6861, 0.2915, 0.5067], ["O", 0.3239, 0.5969, 0.5932], ["Ga", 0.4953, 0.9949, 0.5448], ["O", 0.1255, 0.955, 0.2453], ["Ga", 0.7416, 0.511, 0.7029], ["O", 0.6231, 0.8852, 0.5297], ["Y", 0.7299, 0.7763, 0.6805], ["O", 0.9334, 0.7972, 0.2957], ["O", 0.4221, 0.7541, 0.7838], ["Y", 0.9145, 0.9481, 0.8868], ["Ga", 0.3863, 0.1286, 0.8011], ["Y", 0.0152, 0.6355, 0.7866], ["O", 0.7161, 0.8468, 0.1328], ["Ga", 0.21, 0.9108, 0.8928], ["Ga", 0.3104, 0.6984, 0.2898], ["O", 0.7491, 0.5744, 0.1771], ["O", 0.1181, 0.218, 0.7082], ["O", 0.2643, 0.6339, 0.1444], ["O", 0.3919, 0.8514, 0.5022], ["Ga", 0.5501, 0.3329, 0.7739], ["O", 0.0081, 0.1712, 0.2723], ["O", 0.9006, 0.1125, 0.758], ["Y", 0.4565, 0.4858, 0.4879], ["Ga", 0.0235, 0.0369, 0.1553], ["O", 0.5722, 0.3925, 0.9275], ["O", 0.8449, 0.6229, 0.624], ["O", 0.8683, 0.8984, 0.5744], ["Ga", 0.846, 0.1355, 0.3205], ["Ga", 0.4952, 0.8793, 0.8625], ["O", 0.6541, 0.6221, 0.8029], ["Ga", 0.1753, 0.5155, 0.5709], ["O", 0.3829, 0.5304, 0.822], ["O", 0.5793, 0.4504, 0.6611], ["Ga", 0.7009, 0.5836, 0.3365], ["O", 0.4767, 0.3024, 0.1335], ["O", 0.2645, 0.3908, 0.486], ["O", 0.0951, 0.6728, 0.6059], ["O", 0.446, 0.6368, 0.3553], ["Y", 0.7012, 0.0965, 0.7603], ["Ga", 0.7813, 0.8399, 0.2813], ["O", 0.173, 0.7534, 0.3542], ["O", 0.8523, 0.0936, 0.1518], ["O", 0.4903, 0.2941, 0.4555], ["Y", 0.0059, 0.7786, 0.4753], ["O", 0.52, 0.5839, 0.0552], ["Y", 0.0805, 0.7815, 0.1656], ["Ga", 0.5255, 0.758, 0.4649], ["O", 0.6549, 0.7407, 0.3408], ["O", 0.299, 0.4164, 0.0156], ["O", 0.7133, 0.2856, 0.7456], ["O", 0.3852, 0.0584, 0.6535], ["O", 0.8555, 0.494, 0.828], ["Ga", 0.4962, 0.6085, 0.7317], ["O", 0.1004, 0.0047, 0.8269], ["Ga", 0.163, 0.5055, 0.0914], ["Ga", 0.7597, 0.9986, 0.5044], ["O", 0.1803, 0.7685, 0.8192], ["Ga", 0.1064, 0.164, 0.8682], ["O", 0.0547, 0.483, 0.4596], ["Ga", 0.4596, 0.4363, 0.0441], ["O", 0.9782, 0.9048, 0.0562], ["O", 0.8643, 0.602, 0.3836], ["O", 0.2351, 0.8543, 0.039], ["O", 0.8848, 0.7817, 0.8102], ["Y", 0.2717, 0.2299, 0.0885], ["O", 0.3632, 0.9809, 0.8738], ["O", 0.7608, 0.9858, 0.343], ["Y", 0.3142, 0.6672, 0.9411], ["O", 0.7518, 0.0548, 0.9461], ["O", 0.2723, 0.2012, 0.8988], ["O", 0.3462, 0.0797, 0.1748], ["O", 0.1449, 0.5616, 0.9339], ["Y", 0.5144, 0.1742, 0.2861], ["O", 0.0197, 0.5865, 0.1389], ["O", 0.836, 0.3991, 0.5907], ["Ga", 0.7255, 0.9997, 0.0947], ["O", 0.6438, 0.4685, 0.4173], ["O", 0.3936, 0.8374, 0.2422], ["Ga", 0.9067, 0.531, 0.2364], ["O", 0.1495, 0.3627, 0.1784], ["O", 0.6394, 0.1005, 0.5719], ["O", 0.4809, 0.8436, 0.0202], ["Y", 0.7239, 0.516, 0.9793], ["O", 0.0422, 0.3108, 0.9167], ["Y", 0.0982, 0.3183, 0.3657], ["Y", 0.5525, 0.7364, 0.1614], ["O", 0.7038, 0.2182, 0.3316]]}, "run_times": ["r²SCAN and HSE06 on the channel's crystal in our DFT code (8 atoms): 8 s on 16 vCPUs (Intel Xeon).", "melt, quench and vibrations of the glass with PET-MAD, 6 runs (110 atoms): 2,255 to 2,352 s each on 4 vCPUs (AMD EPYC).", "r²SCAN relaxation of the glass in our DFT code, 6 runs (110 atoms): 158 to 882 s each on 16 vCPUs (AMD EPYC, Intel Xeon).", "levels of the glass in our DFT code, once with HSE06 and twice with dielectric-dependent PBE0, 6 runs (110 atoms): 280 to 1,529 s each on 16 vCPUs (AMD EPYC, Intel Xeon).", "melt and quench of the insulator on the channel with PET-MAD, 10 runs (280 atoms): 622 to 1,478 s each on 16 vCPUs (AMD EPYC, Intel Xeon).", "r²SCAN relaxation of the stack in our DFT code, 10 runs (376 atoms): 293 to 908 s each on 16 vCPUs (AMD EPYC, Intel Xeon)."]}